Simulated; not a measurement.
{"formula": "Ni15AlSn4", "space_group": "P4/mmm", "property": "Mössbauer parameters", "of": {"nucleus": "119Sn"}, "method": {"name": "r²SCAN", "program": "dft", "known_error": "In our tests its isomer shifts missed 27 measured ones by 0.12 mm/s on average, and its splittings were typically a quarter off, and too large for tin(II)."}, "notes": ["The parameters are for atoms at rest. Velocities are for the γ ray of 23.87 keV. The splitting has the sign of eQVzz, for the excited level's tabulated quadrupole moment Q of −132 mb (Stone, IAEA, INDC(NDS)-0833, 2021). A site's number counts its element's sites in the structure's order.", "The hyperfine field rests on the calculated magnetic order, leaves out its orbital and dipolar parts, and isn't given as a value. At Sb in Pd₂MnSb it was 15% too large (Phys. Rev. C 13, OSTI 7362589).", "The isomer shift is against CaSnO₃ or SnO₂, from the density at the nucleus by a straight line that is fitted to the measured shifts of 27 sites. How well it ranks similar crystals hasn't been tested.", "Spin–orbit coupling is left out, which can move the gradients at and beside Sn. In our tests it moved some heavy elements' by next to nothing, and Bi's in Bi₂Se₃ by over half.", "The gradients are those of the magnetic state, whose order, uneven filling of the orbitals or slight distortion can give a site a gradient or an asymmetry that the structure's symmetry forbids."], "caution": "The crystal's structure or ground state is in some doubt; see the notes after the results.", "structure": {"cell": {"a": 3.666, "c": 18.21}, "sites": [["Ni", "1a", 0, 0, 0], ["Ni", "2e", 0, 0.5, 0.5], ["Ni", "2g", 0, 0, 0.1949], ["Ni", "2g", 0, 0, 0.3981], ["Ni", "4i", 0, 0.5, 0.0915], ["Ni", "4i", 0, 0.5, 0.2962], ["Al", "1c", 0.5, 0.5, 0], ["Sn", "2h", 0.5, 0.5, 0.194], ["Sn", "2h", 0.5, 0.5, 0.3981]], "relaxed_in": "r²SCAN", "starting_structure": "a calculated one from the Alexandria database"}, "values": {"sites": {"Sn1": {"isomer_shift_mm_per_s": 1.42, "quadrupole_splitting_mm_per_s": -0.14, "Vzz_1e21_V_per_m2": 1.64, "asymmetry": 0, "Vzz_axis": "along c", "contact_hyperfine_field_T": null}, "Sn2": {"isomer_shift_mm_per_s": 1.4, "quadrupole_splitting_mm_per_s": -0.01, "Vzz_1e21_V_per_m2": 0.119, "asymmetry": 0, "Vzz_axis": "along c", "contact_hyperfine_field_T": null}}, "mean_isomer_shift_mm_per_s": 1.41}, "ground_state": {"method": "r²SCAN", "program": "dft", "energy_above_hull_meV_per_atom": 10, "magnetic_order": "ferromagnetic", "kind_of_order_is_decided_in_this_method": false}, "notes_on_the_results": {"notes": ["At Sn1 the calculation gives a contact hyperfine field of −1.4 T, counted as positive along the crystal's net spin moment.", "At Sn2 the calculation gives a contact hyperfine field of −1.2 T, counted as positive along the crystal's net spin moment.", "By Löwdin's projections, Sn1's valence shell holds 1.47 s and 3.02 p electrons, of which the p orbital along the axis of Vzz holds 0.99 electrons, and the two across it 1.01 each on average; Sn2's valence shell holds 1.47 s and 3.03 p electrons, of which the p orbital along the axis of Vzz holds 1.01 electrons, and the two across it 1.01 each on average. These counts move charge from anions to cations, so they compare only between sites with like neighbours, and to about 0.03 electron. In our tests an imbalance of under 0.2 electron followed the gradient poorly. In a few test crystals an s electron was worth about +3.6 mm/s of shift, and a p electron −0.4.", "The remaining notes are on the crystal's structure and ground state.", "The magnetic order is undecided, since the lowest states are too close to rank with confidence. DFT often gives a metal weak moments that the real one lacks, so this one's may not be real."]}, "run_times": {"this_property": ["r²SCAN single point with electric field gradients, 2 runs (20 atoms, spin-polarised): 58 s (392 k-points) and 5.0 min (864 k-points) on 16 vCPUs.", "r²SCAN single point (20 atoms, 900 k-points, spin-polarised): 5.5 min on 16 vCPUs (Intel Xeon).", "Together these used 3.1 vCPU-hours."]}}